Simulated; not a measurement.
{"formula": "Ag5Al", "space_group": "P2/m", "property": "plasma frequency and Fermi velocity", "method": {"name": "r²SCAN", "program": "The DFT code and BoltzTraP2 26.3.1", "known_error": "In our tests on 28 metals, its plasma frequencies missed the measured ones by 13% in the median and were mostly too high, most of all in the magnets Fe and FeSn, at 1.7 and 2.6 times the measured."}, "notes": ["BoltzTraP2 interpolated the bands from 1411 irreducible k-points. The sums over the Fermi surface are at 300 K, without spin–orbit coupling. The plasma frequency is Drude's, unscreened. All electrons are taken to have one mean free path λ, which isn't calculated. Correlations that make electrons heavier are left out."], "structure": {"cell": {"a": 4.93, "b": 2.924, "c": 7.048, "beta": 92.72}, "sites": [["Ag", "1a", 0, 0, 0], ["Ag", "2m", 0.339, 0, 0.6796], ["Ag", "2n", 0.1692, 0.5, 0.3392], ["Al", "1e", 0.5, 0.5, 0]], "relaxed_in": "r²SCAN", "starting_structure": "a calculated one from the Alexandria database"}, "values": {"plasma_frequency_eV": 7.43, "rms_fermi_velocity_1e5_m_per_s": 11.7, "resistivity_times_mean_free_path_1e-16_ohm_m2": 10.9, "lowest_plasma_frequency_eV": 7.1, "highest_plasma_frequency_eV": 7.7, "resistivity_times_mean_free_path_along_best_axis_1e-16_ohm_m2": 10.5, "resistivity_times_mean_free_path_along_worst_axis_1e-16_ohm_m2": 11.6}, "ground_state": {"method": "r²SCAN", "program": "dft", "energy_above_hull_meV_per_atom": 34, "magnetic_order": "none"}, "notes_on_the_results": {"notes": ["The plasma frequency is 7.70 eV at 5° from the normal to the ab plane, 7.48 along b and 7.10 at 5° from a, with a root mean square of 7.43. On their own k-mesh, these sums have 0.26 states per eV and atom at the Fermi level.", "The resistivity times λ is 10.5 × 10⁻¹⁶ Ω m² along b, 10.7 at 18° from the normal to the ab plane and 11.6 at 18° from a, with a harmonic mean of 10.9."]}, "run_times": {"this_property": ["r²SCAN single point with band energies (6 atoms, 432 k-points, bands at 198 k-points): 21 s on 4 vCPUs (Intel Xeon).", "r²SCAN single point with band energies, 5 runs (6 atoms, 432 k-points): from 9 s to 19 s (both of those: bands at 320 k-points) on 16 vCPUs (Intel Xeon), summing to 68 s.", "BoltzTraP2, band interpolation and Boltzmann transport, 3 runs (6 atoms, 4 bands): from 6 s (198 irreducible k-points) to 12 s (1,411 irreducible k-points) on 4 vCPUs (AMD EPYC), summing to 25 s.", "Together these used 21 vCPU-minutes."]}}